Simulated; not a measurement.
{"formula": "Ba2SiS4", "space_group": "Pnma", "property": "relaxed structure and formation energy", "method": {"name": "r²SCAN+rVV10", "program": "dft", "known_error": "On compounds with a large volume per atom in our tests, it missed measured formation enthalpies by 0.06 eV per atom and volumes by 1.7% on average. Its competing phases and elements may have used any of our builds. Put on one zero, their energies agreed within 0.13 meV per atom in nine of ten, but about one magnetic run in fifty ended in another state."}, "notes": ["A learned potential took the relaxation's first steps, and DFT finished it. No distortion of lower symmetry was looked for, except any that an order of spins or orbitals brings, so the crystal may be unstable against one.", "The hull is built from a list of measured and predicted phases of these elements, in the same method. Most of those were relaxed by a learned potential and then loosely by DFT, which in a few left the potential's cell as it was.", "A label such as Ba1 counts that element's sites, in the structure's order.", "The formation energy is relative to bcc Ba, diamond Si and orthorhombic S₈.", "The gap in r²SCAN+rVV10 is typically 20 to 30% too narrow, by our tests."], "structure": {"cell": {"a": 8.924, "b": 6.758, "c": 12.035}, "sites": [["Ba", "4c", 0.0204, 0.25, 0.1709], ["Ba", "4c", 0.367, 0.25, 0.911], ["Si", "4c", 0.2677, 0.25, 0.5759], ["S", "4c", 0.003, 0.25, 0.9024], ["S", "4c", 0.1911, 0.25, 0.409], ["S", "8d", 0.1747, 0.5058, 0.6475]], "relaxed_in": "r²SCAN+rVV10", "before_relaxation": {"source": "a calculated one from the Materials Project", "space_group": "Pnma", "cell": {"a": 8.984, "b": 6.823, "c": 12.255}, "sites": [["Ba", "4c", 0.018, 0.25, 0.1721], ["Ba", "4c", 0.3682, 0.25, 0.9176], ["Si", "4c", 0.2694, 0.25, 0.5762], ["S", "4c", 0.0033, 0.25, 0.9062], ["S", "4c", 0.1901, 0.25, 0.4127], ["S", "8d", 0.1775, 0.5031, 0.6478]]}}, "values": {"formation_energy_eV_per_atom": -1.915, "energy_above_hull_meV_per_atom": 0, "cohesive_energy_eV_per_atom": 5.0, "band_gap_eV": 3.51, "gap_is_direct": true, "least_direct_gap_eV": 3.51, "density_g_per_cm3": 3.94, "volume_Å3_per_atom": 25.92, "magnetic_order": "none", "dimensions_of_bonding": 3, "is_polar": false, "nearest_neighbours_Å": {"Si–S": 2.1, "Ba–S": 3.09}, "neighbours": {"Ba1": "9 S at 3.09 to 3.50 Å", "Ba2": "11 S at 3.25 to 4.00 Å and 1 Si at 3.58 Å", "Si": "4 S (2 at 2.10 and 2 at 2.12 Å) [SiS₄ tetrahedron, angles 105 to 116°]", "S1": "1 Si at 2.12 Å and 5 Ba (4 at 3.23 to 3.50 and 1 at 3.96 Å)", "S2": "1 Si at 2.12 Å and 5 Ba at 3.09 to 3.61 Å", "S3": "1 Si at 2.10 Å and 5 Ba (4 at 3.19 to 3.32 and 1 at 4.00 Å)"}, "lowest_mixture_of_other_formulas": [{"formula": "Ba3SiS5", "space_group": "Pnma", "share_of_atoms": 0.771, "formation_energy_eV_per_atom": -2.054, "structure_is_from": "the Materials Project"}, {"formula": "BaSi2S5", "space_group": "Fd-3m", "share_of_atoms": 0.229, "formation_energy_eV_per_atom": -1.289, "structure_is_by_analogy": true}], "energy_above_that_mixture_meV_per_atom": -36}, "measured": ["Measured: density 3.88 g/cm³ (orthorhombic, direct density measurement).", "Measured: density 3.93 g/cm³ (orthorhombic, X-ray density).", "Measured: density 3.936 g/cm³ (orthorhombic, single crystal, X-ray density)."], "notes_on_the_results": {"notes": ["Through its 9 S, Ba1 shares faces with 8 Ba, edges with 2 Ba and 3 Si, and corners with 6 Ba and 3 Si. Through its 11 S, Ba2 shares faces with 10 Ba and 2 Si, edges with 2 Si, and corners with 10 Ba and 1 Si. Through its 4 S, Si shares faces with 2 Ba, edges with 5 Ba, and corners with 4 Ba.", "Another structure of this formula, one built by analogy with a form of Sr₂SiS₄, in space group P2_1/m, lies 3 meV per atom below the crystal, which counts as a tie, and its volume is about 3% larger.", "The relaxed crystal is itself among the listed phases, one from the Materials Project, and the Materials Project or the COD lists a sample in its space group.", "No moments survive from a start with parallel spins.", "The band gap is direct, at a point near k = (0.12, 0, 0). The conduction bands are as low at a point near k = (0, 0, 0.11), to within 0.01 eV. Here k is in the reciprocal axes of the conventional cell."]}, "run_times": {"relaxation_and_ground_state": ["r²SCAN+rVV10 single point, 2 runs (28 atoms): 10 s (48 k-points) and 12 s (18 k-points, spin-polarised) on 16 vCPUs (AMD EPYC).", "r²SCAN+rVV10 relaxation (28 atoms, 18 k-points, 6 steps): 15 s on 16 vCPUs (AMD EPYC).", "r²SCAN+rVV10 single point with band energies, 3 runs (28 atoms, 18 k-points): from 9 s (bands at 16 k-points) to 17 s (bands at 45 k-points) on 16 vCPUs (AMD EPYC), summing to 38 s.", "Together these used 20 vCPU-minutes."]}}